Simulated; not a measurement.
{"formula": "Sc5SiS4", "space_group": "I4/m", "property": "electron–phonon coupling and superconductivity", "method": {"name": "Harmonic phonons and their coupling to the electrons by linear response in r²SCAN, without spin–orbit coupling, and then the isotropic Eliashberg equations, with an assumed μ* of 0.13, the conventional value (arXiv:cond-mat/9604124), which we take at the phonons' root mean square energy", "program": "dft", "known_error": "In our tests on 39 superconductors it gave 0.3 to 5.5 times the measured transition temperature, and typically 1.3 times, on 20 its λ was typically 1.5 times the value inferred from experiment, and a few metals that hardly superconduct, or don't, got transitions of up to 12 K."}, "notes": ["The mesh of phonons stands for a supercell 16 Å wide. The electrons' smearing of 0.4 eV, with which the phonons were calculated, can hide a weak charge-density wave. For the sums over the Fermi surface, the phonons and their coupling were interpolated onto a much denser mesh.", "A transition temperature of zero means that none was found down to 0.1 K.", "Our own script gets the gap at 0 K, which is Δ and not 2Δ, from the isotropic transition by Mitrović's fit, the coherence length from that gap, and the penetration depth from λ and the plasma energy, as means over directions for a crystal without defects."], "caution": "Some of these results are doubtful; see the notes after them.", "structure": {"cell": {"a": 8.34, "c": 5.26}, "sites": [["Sc", "2a", 0, 0, 0], ["Sc", "8h", 0.2035, 0.4022, 0], ["Si", "2b", 0, 0, 0.5], ["S", "8h", 0.0995, 0.6981, 0]], "relaxed_in": "r²SCAN", "starting_structure": "a calculated one from the Alexandria database"}, "values": {"electron_phonon_coupling_lambda": 0.36, "lambda_by_the_element_that_moves": {"Sc": 0.24, "Si": 0.02, "S": 0.1}, "three_lowest_branches_share_of_lambda_percent": 13, "most_strongly_coupled_share_of_the_zone_that_gives_half_of_lambda_percent": 45, "superconducting_temperature_K": 0.18, "superconducting_temperature_at_other_mu_star_K": {"0.10": 0.53, "0.16": 0}, "superconducting_temperature_anisotropic_K": 0.22, "superconducting_temperature_by_mcmillans_formula_K": 0.2, "superconducting_temperature_by_allen_and_dynes_formula_K": 0.2, "superconducting_gap_meV": 0.027, "london_penetration_depth_nm": 48, "coherence_length_nm": 3600, "sommerfeld_coefficient_with_phonon_enhancement_mJ_per_K2_per_mol_of_formula_units": 13, "states_of_both_spins_at_fermi_level_per_eV_per_atom": 0.41, "plasma_energy_eV": 4.8, "root_mean_square_fermi_speed_1e6_m_per_s": 0.62, "coupling_weighted_logarithmic_mean_phonon_energy_meV": 23, "coupling_weighted_root_mean_square_phonon_energy_meV": 26, "lambda_times_mean_square_phonon_energy_meV2": 250, "phonon_energy_below_which_half_of_lambda_lies_meV": 22, "highest_phonon_energy_meV": 49}, "ground_state": {"method": "r²SCAN", "program": "dft", "energy_above_hull_meV_per_atom": 2, "magnetic_order": "none"}, "notes_on_the_results": {"notes": ["The anisotropic transition temperature is from equations that let the gap vary over the Fermi surface, and follow the density of states away from the Fermi level. At a quarter of that temperature, the middle 90% of the states at the Fermi level have gaps of 0.019 to 0.039 meV, a spread of 62% of their mean. With a transition under 1 K, that spread is unsure, and isn't among the values.", "With an eighth of the points on the mesh for the Fermi surface, λ comes out 1% lower, and the transition within 0.1 K. The full mesh's density of states is within 3% of the converged one. The phonons' own mesh wasn't refined. The phonons were calculated directly at none of the wavevectors that would double the primitive cell, so an instability there could be missed."]}, "run_times": {"this_property": ["r²SCAN single point, 2 runs (10 atoms): 8 s (45 k-points) and 15 s (500 k-points) on 4 vCPUs.", "r²SCAN relaxation (10 atoms, 256 k-points, 3 steps): 15 s on 4 vCPUs (AMD EPYC).", "r²SCAN DFPT electron–phonon coupling with its ground state, Boltzmann resistivity and Eliashberg equations (10 atoms, 6×6×6 k-mesh, 3×3×3 q-mesh, 16×16×16 fine k- and q-mesh): 10 min on 60 vCPUs (AMD EPYC).", "Together these used 11 vCPU-hours."]}}